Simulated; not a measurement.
{"formula": "BaLaAuTeSe2", "space_group": "Cmcm", "property": "Seebeck coefficient against doping and temperature", "of": {"carriers": "electrons"}, "method": {"name": "Boltzmann equation at a constant relaxation time, on r²SCAN's bands with spin–orbit coupling and without rVV10", "program": "The DFT code and BoltzTraP2 26.3.1", "known_error": "In our only tests with gaps over 1 eV in r²SCAN, on three oxides and TiCoSb, whose gaps reach 2.2 eV, it fell short of all 14 measured coefficients, typically by a third. Our checks add no k-points between the lines that a note describes, so a value can occasionally be off by several times what they show, above all where many bands cross near an edge, as in a supercell."}, "notes": ["Each mass is that of one parabolic band with as many electrons and the same conductivity or Seebeck coefficient.", "The values without an axis are for grains of all orientations side by side.", "While one sign of carrier conducts, the coefficient depends on how the relaxation time changes with energy, and not on its length. The second set of values has scattering in proportion to the density of states, which in doped crystals missed measurements by more, nearly always falling short, and sometimes had the wrong sign.", "The highest power factor is sought among the dopings of 10¹⁷ to 10²¹ per cm³ that give the coefficient the carriers' own sign, and leave the Fermi level within 0.5 eV of the gap.", "Doping only moves the Fermi level in the static crystal's bands, which is crude at 10²¹ per cm³. Phonon drag and polarons are left out, and whether the crystal can be so doped or so heated isn't calculated.", "The remaining notes are on the crystal's structure and ground state.", "The gap in r²SCAN+rVV10 is typically 20 to 30% too narrow, by our tests."], "values": {"net_doping_per_cm3": [1e+18, 1e+19, 1e+20, 1e+21], "seebeck_coefficient_microvolt_per_K": {"300 K": [-524, -328, -149, -33], "600 K": [-615, -417, -225, -64], "900 K": [-660, -463, -268, -89]}, "seebeck_coefficient_with_scattering_by_density_of_states_microvolt_per_K": {"300 K": [-473, -279, -113, -24], "600 K": [-571, -374, -187, -44], "900 K": [-620, -424, -231, -62]}, "seebeck_coefficient_by_axis_microvolt_per_K": {"a": {"300 K": [-534, -338, -156, -36], "600 K": [-621, -423, -230, -69], "900 K": [-666, -470, -274, -95]}, "b": {"300 K": [-505, -310, -141, -23], "600 K": [-604, -407, -217, -49], "900 K": [-650, -452, -256, -74]}, "c": {"300 K": [-518, -321, -140, -31], "600 K": [-606, -408, -217, null], "900 K": [-651, -455, -260, null]}}, "conductivity_over_relaxation_time_1e18_per_ohm_m_s": {"300 K": [0.033, 0.33, 3.1, 26], "600 K": [0.03, 0.3, 2.9, 26], "900 K": [0.028, 0.28, 2.8, 24]}, "conductivity_over_relaxation_time_by_axis_1e18_per_ohm_m_s": {"a": {"300 K": [0.055, 0.55, 5.4, 50], "600 K": [0.054, 0.54, 5.3, 50], "900 K": [0.052, 0.52, 5.2, 48]}, "b": {"300 K": [0.021, 0.2, 1.7, 13], "600 K": [0.017, 0.17, 1.6, 12], "900 K": [0.015, 0.15, 1.5, 11]}, "c": {"300 K": [0.023, 0.23, 2.1, 16], "600 K": [0.019, 0.19, 1.9, null], "900 K": [0.018, 0.18, 1.7, null]}}, "undoped_seebeck_coefficient_microvolt_per_K": {"600 K": 94, "900 K": 0}, "undoped_seebeck_coefficient_with_scattering_by_density_of_states_microvolt_per_K": {"600 K": 275, "900 K": 83}, "undoped_seebeck_coefficient_by_axis_microvolt_per_K": {"a": {"600 K": 179, "900 K": 41}, "b": {"600 K": -1110, "900 K": -808}, "c": {"600 K": 323, "900 K": 196}}, "undoped_conductivity_over_relaxation_time_1e18_per_ohm_m_s": {"600 K": 1.1e-05, "900 K": 0.0016}, "undoped_conductivity_over_relaxation_time_by_axis_1e18_per_ohm_m_s": {"a": {"600 K": 2.1e-05, "900 K": 0.003}, "b": {"600 K": 3.1e-06, "900 K": 0.00045}, "c": {"600 K": 8.7e-06, "900 K": 0.0012}}, "undoped_carriers_of_each_sign_per_cm3": {"600 K": 170000000000000.0, "900 K": 2.7e+16}, "fermi_level_above_the_conduction_band_bottom_eV": {"300 K": [-0.09, -0.03, 0.05, 0.26], "600 K": [-0.24, -0.12, 0.01, 0.26], "900 K": [-0.41, -0.23, -0.04, 0.25]}, "conductivity_mass_in_electron_masses": {"300 K": [0.86, 0.87, 0.92, 1.1], "600 K": [0.94, 0.94, 0.96, 1.1], "900 K": [1.0, 1.0, 1.0, 1.2]}, "seebeck_mass_in_electron_masses": {"300 K": [1.3, 1.3, 1.3, 1.1], "600 K": [1.3, 1.3, 1.3, 1.1], "900 K": [1.2, 1.2, 1.2, 1.1]}, "highest_power_factor_over_relaxation_time_1e10_W_per_m_K2_s": {"300 K": 6.9, "600 K": 17, "900 K": 26}, "doping_at_that_power_factor_per_cm3": {"300 K": 1e+20, "600 K": 3e+20, "900 K": 4e+20}, "seebeck_coefficient_at_that_power_factor_microvolt_per_K": {"300 K": -134, "600 K": -151, "900 K": -162}, "gap_of_these_bands_eV": 1.37}, "structure": {"cell": {"a": 4.371, "b": 14.642, "c": 11.563}, "sites": [["Ba", "4c", 0, 0.2272, 0.25], ["La", "4a", 0, 0, 0], ["Au", "4c", 0, 0.5272, 0.25], ["Te", "4c", 0, 0.9084, 0.25], ["Se", "8f", 0, 0.3656, 0.5664]], "relaxed_in": "r²SCAN+rVV10", "starting_structure": "a calculated one from the Open Quantum Materials Database"}, "ground_state": {"method": "r²SCAN+rVV10", "program": "dft", "energy_above_hull_meV_per_atom": 62, "magnetic_order": "none"}, "notes_on_the_results": {"notes": ["The bands have a gap of 1.37 eV, against a gap of 1.45 eV without spin–orbit coupling. r²SCAN puts empty f bands too low and filled ones too high, so these results would be unreliable if the narrow f bands of La lay near a band edge, which this calculation doesn't tell.", "Within 0.3 eV of their bottom, the conduction bands have minima at a point near k = (0, 0.67, 0) (2 valleys) and at the zone-boundary point k = (0, 1, 0.5) (one valley, 0.11 eV higher). Here k is in the reciprocal axes of the conventional cell. Valleys with a barrier of under 15 meV between them count as one. Where two bands cross, the interpolation can make the crossing look like a valley.", "The sums count the calculated bands' states within 1.2 eV of the band edges, with BoltzTraP2's limit on the Fermi function's argument (fd._FD_XMAX) set to 60. For the second set, our script finds the mean squared velocity at each energy in bins of 0.005 meV, on up to eight randomly shifted k-meshes.", "BoltzTraP2 interpolated the bands from 214 k-points that symmetry leaves distinct, and misses further points near the edges by about 1 meV. The crystal's lattice planes lie up to 11.6 Å apart, so each k-point near a band edge was put on a line of 12 across the zone, at right angles to those planes. As a check, the sums were repeated with lines of half as many, and with a Fourier series that is smoother from one line to the next, each time with other random shifts. That changes the given tables of Seebeck coefficients and conductivities by 4% or less, with a coefficient's size taken as at least 86 μV/K and at most 500. Any that it changes by over 5%, or doesn't give, is null, as is an axis's coefficient wherever its conductivity is. So is any mass or power factor that rests on one, or itself changes by over 10%, or whose best doping isn't settled.", "The undoped values hang on the gap, and the coefficient above all on the assumption that electrons and holes have the same relaxation time. At 600 and 900 K they hold only for a perfect crystal, since a real one's defects can outnumber so few carriers. At 300 K so few carriers cross the gap that they aren't given."]}, "run_times": {"this_property": ["r²SCAN single point, 2 runs (12 atoms): 12 s (24 k-points) and 22 s (120 k-points) on 4 vCPUs (AMD EPYC).", "r²SCAN single point with band energies (12 atoms, 24 k-points, bands at 57 k-points): 11 s on 16 vCPUs (AMD EPYC).", "r²SCAN single point with band energies (12 atoms, 24 k-points, bands at 12 k-points): 21 s on 4 vCPUs (AMD EPYC).", "r²SCAN+SOC single point with band energies, 3 runs (12 atoms, 24 k-points): from 21 s (bands at 19 k-points) to 2.3 min (bands at 70 k-points) on 16 vCPUs (Intel Xeon), summing to 3.4 min.", "r²SCAN+SOC single point with band energies (12 atoms, 24 k-points, bands at 131 k-points): 99 s on 16 vCPUs (Intel Xeon).", "BoltzTraP2, band interpolation and Boltzmann transport, 3 runs (12 atoms, 12 bands): from 10 s to 11 s (both of those: 214 irreducible k-points) on 4 vCPUs (AMD EPYC), summing to 31 s.", "BoltzTraP2, band interpolation and search for valleys (12 atoms, 12 bands, 89 irreducible k-points): 3 s on 4 vCPUs (AMD EPYC).", "Together these used 90 vCPU-minutes."]}}